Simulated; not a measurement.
{"formula": "BaMg2In4Al", "space_group": "R-3m", "property": "relaxed structure and formation energy", "method": {"name": "r²SCAN", "program": "dft", "known_error": "On alloys and other crystals with few anions or none in our tests, it missed measured formation enthalpies by 0.05 eV per atom and volumes by 1.5% on average. Its competing phases and elements may have used any of our builds. Put on one zero, their energies agreed within 0.13 meV per atom in nine of ten, but about one magnetic run in fifty ended in another state."}, "notes": ["A learned potential took the relaxation's first steps, and DFT finished it. No distortion of lower symmetry was looked for, except any that an order of spins or orbitals brings, so the crystal may be unstable against one.", "The hull is built from a list of measured and predicted phases of these elements, in the same method. Most of those were relaxed by a learned potential and then loosely by DFT, which in a few left the potential's cell as it was.", "The states at the Fermi level are averaged over about 0.1 eV.", "A label such as In1 counts that element's sites, in the structure's order.", "Our list of phases has no other structure of this formula, so none was compared."], "structure": {"cell": {"a": 5.041, "c": 29.694}, "sites": [["Ba", "3a", 0, 0, 0], ["Mg", "6c", 0, 0, 0.2344], ["In", "6c", 0, 0, 0.1306], ["In", "6c", 0, 0, 0.4051], ["Al", "3b", 0, 0, 0.5]], "relaxed_in": "r²SCAN", "before_relaxation": {"source": "a calculated one from the Alexandria database", "space_group": "R-3m", "cell": {"a": 5.121, "c": 29.319}, "sites": [["Ba", "3a", 0, 0, 0], ["Mg", "6c", 0, 0, 0.2367], ["In", "6c", 0, 0, 0.1305], ["In", "6c", 0, 0, 0.404], ["Al", "3b", 0, 0, 0.5]]}}, "values": {"formation_energy_eV_per_atom": -0.217, "energy_above_hull_meV_per_atom": 131, "cohesive_energy_eV_per_atom": 2.55, "band_gap_eV": 0.0, "states_at_fermi_level_per_eV_per_atom": 0.39, "unenhanced_sommerfeld_coefficient_mJ_per_K2_per_mol_of_atoms": 0.93, "density_g_per_cm3": 5.12, "volume_Å3_per_atom": 27.23, "magnetic_order": "none", "dimensions_of_bonding": 3, "is_polar": false, "nearest_neighbours_Å": {"In–Al": 2.82, "Mg–In": 3.02, "Ba–In": 3.61}, "neighbours": {"Ba": "8 In (6 at 3.61 and 2 at 3.88 Å) and 6 Mg at 4.13 Å", "Mg": "7 In (3 at 3.02, 3 at 3.06 and 1 at 3.08 Å), 3 Al at 3.54 Å and 3 Ba at 4.13 Å", "In1": "4 Mg (3 at 3.06 and 1 at 3.08 Å), 3 Al at 3.10 Å, 6 In (3 at 3.40 and 3 at 3.61 Å) and 1 Ba at 3.88 Å", "In2": "1 Al at 2.82 Å, 3 Mg at 3.02 Å, 3 In at 3.40 Å and 3 Ba at 3.61 Å", "Al": "8 In (2 at 2.82 and 6 at 3.10 Å)"}, "lowest_mixture_of_other_formulas": [{"formula": "BaMgIn3", "space_group": "I-4m2", "share_of_atoms": 0.417, "formation_energy_eV_per_atom": -0.5, "structure_is_from": "the Materials Project"}, {"formula": "Mg2In", "space_group": "P-62m", "share_of_atoms": 0.25, "formation_energy_eV_per_atom": -0.13, "structure_is_from": "the Materials Project"}, {"formula": "BaIn4", "space_group": "I4/mmm", "share_of_atoms": 0.208, "formation_energy_eV_per_atom": -0.513, "structure_is_from": "the Materials Project"}, {"formula": "Al", "share_of_atoms": 0.125}], "energy_above_that_mixture_meV_per_atom": 131}, "notes_on_the_results": {"notes": ["The formation energy is relative to bcc Ba, hcp Mg, tetragonal In and fcc Al.", "No moments survive from a start with parallel spins."]}, "run_times": {"relaxation_and_ground_state": ["The learned potential PET-MAD, first guess at the structure, which DFT may not use (8 atoms): 10 s on 4 vCPUs (Intel Xeon).", "r²SCAN single point, 4 runs (8 atoms): from 10 s (196 k-points, light settings) to 24 s (196 k-points, spin-polarised, light settings) on 4 vCPUs (Intel Xeon), summing to 78 s.", "r²SCAN relaxation (8 atoms, 242 k-points, 5 steps): 10 s on 16 vCPUs (Intel Xeon).", "r²SCAN single point with band energies (8 atoms, 256 k-points, bands at 150 k-points): 14 s on 16 vCPUs (Intel Xeon).", "Together these used 12 vCPU-minutes."]}}